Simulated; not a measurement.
{"formula": "CrPaZrO6", "space_group": "P-31c", "property": "refractive index and optical absorption", "method": {"name": "r²SCAN+U by independent particles, moved to HSE06's gap, without excitons, local fields, phonons or spin–orbit coupling", "program": "dft", "known_error": "We have no test on magnets, and in our tests on 54 other crystals with direct gaps over 1.2 eV, it missed the refractive index measured below the gap by 3% on average."}, "notes": ["In a magnet one shift for all transitions is crude, and those within an ion's own shell, which colour many such crystals, are missing. If p, d or f levels of Pa form a band edge, spin–orbit coupling mixes them, which can brighten a weak or forbidden transition, though not one that parity forbids, and can shrink the spread between polarisations. r²SCAN+U misplaces the f levels of Pa, so the transitions from or to them are unreliable.", "The onsets share the error of HSE06's gap. In our tests on 44 magnetic insulators of 3d metals, HSE06 missed the measured gap, mostly an edge of absorption, by 0.7 eV on average, and was usually too wide.", "The remaining notes are on the crystal's structure and ground state.", "Few compounds of Pa have been made, so a missing competing phase is likelier than usual.", "In our tests on oxides, the gap in r²SCAN with a U missed measured ones by 0.5 eV on average, and was about as often too wide as too narrow.", "r²SCAN+U can choose the wrong magnetic order, or give one to a crystal that really has none."], "caution": "The crystal's structure or ground state is in some doubt; see the notes after the results.", "values": {"refractive_index_at_long_wavelengths": 2.18, "electronic_permittivity": 4.76, "refractive_index_at_589_nm": 2.24, "refractive_index_at_589_nm_by_polarisation": {"across c": 2.31, "along c": 2.1}, "birefringence_at_long_wavelengths": 0.2, "birefringence_at_589_nm": 0.214, "abbe_number": 26, "onset_of_direct_absorption_at_1_per_μm_eV": 3.92, "onset_above_band_gap_eV": 0.39, "onset_of_direct_absorption_at_10_per_μm_eV": 4.73, "direct_absorption_at_589_nm_per_μm": 0, "efficiency_of_an_ideal_solar_cell_0.5_μm_thick_by_direct_absorption_percent": 0.2}, "structure": {"cell": {"a": 5.513, "c": 8.504}, "sites": [["Cr", "2b", 0, 0, 0], ["Pa", "2c", "1/3", "2/3", 0.25], ["Zr", "2d", "2/3", "1/3", 0.25], ["O", "12i", 0.011, 0.3284, 0.6258]], "relaxed_in": "r²SCAN+U (U = 1 eV on Cr)", "starting_structure": "a calculated one from the Alexandria database"}, "ground_state": {"method": "r²SCAN+U", "program": "dft", "energy_above_hull_meV_per_atom": 299, "magnetic_order": "ferromagnetic", "kind_of_order_is_decided_in_this_method": false}, "notes_on_the_results": {"notes": ["Every transition is moved up by 1.32 eV, which makes the least direct gap 3.58 eV, as in HSE06. The band gap in HSE06 is 3.53 eV, and without phonons nothing is absorbed between the two.", "The transition across r²SCAN+U's least direct gap, at M, is forbidden or nearly so: its Kane energy 2|p|²/m is under 0.01 eV. The first transition at that point whose mean Kane energy is 1 eV or more lies 2.25 eV higher.", "Direct absorption that is under 1 per μm, but can still matter in a thick piece, begins at the least direct gap of 3.58 eV.", "Some polarisation reaches 1 per μm at 3.90 eV, and at 4.02 eV all of them do, a spread of 0.12 eV. By axis, it is first reached at 3.90 eV across c and 4.02 eV along c.", "Up to 11 eV, the mean ε₂, smoothed by 0.1 eV, has a peak of 6.1 at 6.5 eV.", "The remaining notes are on the crystal's structure and ground state.", "The magnetic order is undecided, since the lowest states are too close to rank with confidence.", "The gap depends on the order: in r²SCAN+U and on the same k-points, another state, with opposed spins and no net moment, has a gap that is 0.20 eV wider."]}, "run_times": {"this_property": ["HSE06 single point with band energies (18 atoms, 48 k-points, bands at 3 k-points, spin-polarised): 2.3 min on 16 vCPUs (AMD EPYC).", "r²SCAN+U single point with independent-particle optics, 2 runs (18 atoms, 192 k-points, spin-polarised): 24 s (1 k-point for the optics, 70 empty bands) and 9.1 min (95 empty bands, k·p interpolation between the k-points) on 16 vCPUs (AMD EPYC).", "Together these used 3.2 vCPU-hours."]}}